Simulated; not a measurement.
{"formula": "C4H11NO2", "space_group": "P2_1/c", "property": "band gap under pressure", "method": {"name": "r²SCAN+rVV10, from cells of slightly less and more volume with the shape and atoms relaxed, at 0 K", "program": "dft", "known_error": "In our tests of r²SCAN on nine mostly stiff crystals without moments, the gap's dE/d ln V was on average 1.0 eV from the measured one and its dE/dP 7 meV per GPa, though a soft crystal's error per GPa can be many times that."}, "notes": ["Its molecules, chains or layers are only weakly bound to one another, so the modulus, and any slope per GPa, is rough.", "The remaining notes are on the crystal's structure and ground state.", "In a crystal of molecules, the gap in r²SCAN+rVV10 was typically 35 to 45% narrower than by G₀W₀ in our tests."], "values": {"gap_slope_with_pressure_meV_per_GPa": 160, "gap_slope_with_log_volume_eV": -2.1, "least_direct_gap_slope_with_log_volume_eV": -2.1, "hydrostatic_bulk_modulus_GPa": 13.2}, "structure": {"cell": {"a": 5.919, "b": 10.5, "c": 10.301, "beta": 123.67}, "sites": [["C", "4e", 0.0326, 0.1416, 0.3712], ["C", "4e", 0.0848, 0.1495, 0.2418], ["C", "4e", 0.1692, 0.6076, 0.4119], ["C", "4e", 0.3296, 0.0683, 0.2811], ["H", "4e", -0.0145, 0.0428, 0.3833], ["H", "4e", -0.0024, 0.1597, 0.7065], ["H", "4e", 0.1448, 0.7009, 0.1627], ["H", "4e", 0.1415, 0.6186, 0.5078], ["H", "4e", 0.2142, 0.5077, 0.4066], ["H", "4e", 0.2117, 0.2013, 0.5918], ["H", "4e", 0.317, 0.191, 0.8295], ["H", "4e", 0.3431, 0.6649, 0.4362], ["H", "4e", 0.3615, 0.079, 0.1861], ["H", "4e", 0.4602, 0.6017, 0.875], ["H", "4e", 0.511, 0.1046, 0.3886], ["O", "4e", 0.263, 0.1871, 0.5127], ["O", "4e", 0.2838, 0.5606, 0.7997], ["N", "4e", 0.1508, 0.2187, 0.725]], "relaxed_in": "r²SCAN+rVV10", "starting_structure": "a measured one from the Crystallography Open Database"}, "ground_state": {"method": "r²SCAN+rVV10", "program": "dft", "energy_above_hull_meV_per_atom": 115, "band_gap_eV": 5.73, "magnetic_order": "none"}, "notes_on_the_results": {"notes": ["With 2% less and more volume (steps of 0.02 in ln V), and the shape and atoms relaxed, the pressure changes by +0.28 and −0.25 GPa, which is a bulk modulus of 13.2 GPa. Each 1% of volume changes a by 0.46%, b by 0.48% and c by −0.04%, and the angles too.", "The r²SCAN+rVV10 gap changes by +42 meV when squeezed and by −42 meV when stretched, so dE/d ln V is −2.10 eV and dE/dP is 159.8 meV per GPa.", "The gap stays direct, so the least direct gap has nearly the same slope.", "The remaining notes are on the crystal's structure and ground state.", "Its volume ends 7% smaller than in the measured structure from which it began. The calculation leaves out thermal and zero-point expansion."]}, "run_times": {"this_property": ["r²SCAN+rVV10 relaxation in a fixed cell, 9 runs (72 atoms, 84 k-points): from 25 s (1 step) to 97 s (8 steps) on 16 vCPUs (Intel Xeon), summing to 8.5 min.", "r²SCAN+rVV10 single point with band energies, 3 runs (72 atoms, 24 k-points, bands at 72 k-points): 20 to 42 s each on 16 vCPUs (Intel Xeon), summing to 1.7 min.", "Together these used 2.7 vCPU-hours."]}}